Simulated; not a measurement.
{"formula": "Nb9Te8", "space_group": "P1", "property": "relaxed structure and formation energy", "method": {"name": "r²SCAN", "program": "dft", "known_error": "On compounds other than oxides and halides in our tests, it missed measured formation enthalpies by 0.06 eV per atom and volumes by 1.6% on average. Its competing phases and elements may have used any of our builds. Put on one zero, their energies agreed within 0.13 meV per atom in nine of ten, but about one magnetic run in fifty ended in another state."}, "notes": ["A learned potential took the relaxation's first steps, and DFT finished it. No distortion of lower symmetry was looked for, except any that an order of spins or orbitals brings, so the crystal may be unstable against one.", "The values with spin–orbit coupling rest on a further run, with no atom moved. All the others leave it out.", "The hull is built from a list of measured and predicted phases of these elements, in the same method. Most of those were relaxed by a learned potential and then loosely by DFT, which in a few left the potential's cell as it was.", "In our tests the cohesive energies of 22 transition metals missed by 0.4 eV per atom on average, and a compound carries its elements' errors in proportion.", "The states at the Fermi level are averaged over about 0.1 eV.", "A label such as Nb1 counts that element's sites, in the structure's order.", "The formation energy is relative to bcc Nb and trigonal Te.", "Our list of phases has no other structure of this formula, so none was compared."], "structure": {"cell": {"a": 7.596, "b": 7.587, "c": 7.734, "alpha": 105.19, "beta": 105.59, "gamma": 91.16}, "sites": [["Nb", "1a", 0, 0, 0], ["Nb", "1a", 0.0127, 0.9935, 0.5685], ["Nb", "1a", 0.0663, 0.6753, 0.7466], ["Nb", "1a", 0.0684, 0.7036, 0.1887], ["Nb", "1a", 0.2411, 0.0706, 0.3614], ["Nb", "1a", 0.7213, 0.9115, 0.6713], ["Nb", "1a", 0.7652, 0.9228, 0.2186], ["Nb", "1a", 0.9319, 0.3158, 0.8193], ["Nb", "1a", 0.9427, 0.283, 0.3663], ["Te", "1a", 0.2068, 0.3535, 0.1673], ["Te", "1a", 0.2429, 0.3447, 0.6979], ["Te", "1a", 0.3228, 0.7883, 0.5585], ["Te", "1a", 0.3501, 0.8249, 0.066], ["Te", "1a", 0.6406, 0.1941, 0.489], ["Te", "1a", 0.6705, 0.1835, 0.9912], ["Te", "1a", 0.7552, 0.6401, 0.8729], ["Te", "1a", 0.7941, 0.6296, 0.387]], "relaxed_in": "r²SCAN", "before_relaxation": {"source": "a guess, made by putting other elements into another crystal's structure, and relaxing or resizing it with learned potentials", "space_group": "P1", "cell": {"a": 7.5, "b": 7.602, "c": 7.779, "alpha": 104.92, "beta": 105.68, "gamma": 90.72}, "sites": [["Nb", "1a", 0, 0, 0], ["Nb", "1a", 0.002, 0.9975, 0.5722], ["Nb", "1a", 0.0571, 0.6708, 0.7418], ["Nb", "1a", 0.0653, 0.7019, 0.1967], ["Nb", "1a", 0.2361, 0.0669, 0.3642], ["Nb", "1a", 0.7131, 0.9107, 0.6873], ["Nb", "1a", 0.7657, 0.9292, 0.2109], ["Nb", "1a", 0.93, 0.3213, 0.8298], ["Nb", "1a", 0.9415, 0.2902, 0.367], ["Te", "1a", 0.2107, 0.3519, 0.1752], ["Te", "1a", 0.2422, 0.3407, 0.7011], ["Te", "1a", 0.3182, 0.789, 0.5642], ["Te", "1a", 0.3475, 0.8224, 0.0658], ["Te", "1a", 0.646, 0.1896, 0.4953], ["Te", "1a", 0.6655, 0.1927, 0.9958], ["Te", "1a", 0.7481, 0.6402, 0.8792], ["Te", "1a", 0.7847, 0.637, 0.3887]]}}, "values": {"formation_energy_eV_per_atom": -0.487, "energy_above_hull_meV_per_atom": 0, "cohesive_energy_eV_per_atom": 4.96, "band_gap_eV": 0.0, "states_at_fermi_level_per_eV_per_atom": 0.5, "unenhanced_sommerfeld_coefficient_mJ_per_K2_per_mol_of_atoms": 1.17, "density_g_per_cm3": 7.48, "volume_Å3_per_atom": 24.26, "magnetic_order": "none", "formation_energy_with_spin_orbit_eV_per_atom": -0.48, "band_gap_with_spin_orbit_eV": 0.0, "states_at_fermi_level_with_spin_orbit_per_eV_per_atom": 0.5, "dimensions_of_bonding": 3, "is_polar": true, "nearest_neighbours_Å": {"Nb–Nb": 2.66, "Nb–Te": 2.76}, "neighbours": {"Nb1 and Nb2": "8 Nb at 2.66 to 3.35 Å and 4 Te at 2.86 to 3.23 Å", "Nb3 and Nb4": "5 Te at 2.76 to 3.02 Å and 6 Nb at 2.87 to 3.49 Å", "Nb5": "5 Nb (4 at 2.80 to 2.87 and 1 at 3.55 Å) and 5 Te at 2.87 to 2.97 Å", "Nb6": "4 Nb (2 at 2.66 to 2.75 and 2 at 3.20 to 3.22 Å) and 5 Te at 2.82 to 2.97 Å", "Nb7": "6 Nb (4 at 2.76 to 2.91 and 2 at 3.55 to 3.63 Å) and 5 Te at 2.84 to 3.05 Å", "Nb8": "5 Te at 2.79 to 2.96 Å and 6 Nb at 2.89 to 3.47 Å", "Nb9": "6 Nb at 2.81 to 3.49 Å and 5 Te at 2.84 to 2.97 Å", "Te1 and Te4": "5 Nb at 2.76 to 3.05 Å", "Te2": "5 Nb at 2.79 to 2.94 Å", "Te3 and Te6": "5 Nb at 2.86 to 2.97 Å", "Te5": "6 Nb at 2.81 to 3.23 Å", "Te7 and Te8": "6 Nb at 2.82 to 3.05 Å"}, "lowest_mixture_of_other_formulas": [{"formula": "Nb7Te6", "space_group": "P-1", "share_of_atoms": 0.918, "formation_energy_eV_per_atom": -0.477, "structure_is_from": "the Materials Project"}, {"formula": "Nb3Te4", "space_group": "P6_3/m", "share_of_atoms": 0.082, "formation_energy_eV_per_atom": -0.559, "structure_is_from": "the Materials Project"}], "energy_above_that_mixture_meV_per_atom": -3}, "notes_on_the_results": {"notes": ["Through its 4 to 5 Te, each Nb shares edges with 6 to 8 Nb, and corners with 3 to 9 Nb (Nb–Te–Nb 109 to 144°).", "No lower state came from starting with parallel or opposed spins."]}, "run_times": {"relaxation_and_ground_state": ["The learned potential PET-MAD, first guess at the structure, which DFT may not use (17 atoms): 12 s on 4 vCPUs (AMD EPYC).", "r²SCAN single point, 14 runs (17 atoms): from 24 s (96 k-points, light settings) to 60 s (96 k-points, spin-polarised, light settings) on 16 vCPUs (AMD EPYC), summing to 11 min.", "r²SCAN relaxation (17 atoms, 96 k-points, 10 steps): 95 s on 16 vCPUs (AMD EPYC).", "r²SCAN single point with band energies (17 atoms, 120 k-points, bands at 329 k-points): 94 s on 16 vCPUs (AMD EPYC).", "r²SCAN single point with density of states (17 atoms, 48 k-points, 384-point k-mesh for the density of states): 39 s on 16 vCPUs (AMD EPYC).", "r²SCAN+SOC single point with density of states (17 atoms, 48 k-points, 384-point k-mesh for the density of states): 3.5 min on 16 vCPUs (AMD EPYC).", "Together these used 5.0 vCPU-hours."]}}